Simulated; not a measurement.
{"material": "amorphous SiO₂/largely crystalline HfO₂ with an oxide layer of 75% Po and 25% In", "family": "dipole layers between amorphous silica and largely crystalline hafnia", "design": {"dopant": "Po", "codopant": "In", "share": 25}, "added_cations_1e14_per_cm2": {"In": 1.81, "Po": 5.44}, "method": "Learned potentials made this structure. NEP89 quenched the two films, and PET-MAD relaxed them, and then, with every mass set to 25 u, melted the middle of the stack at 5000 K, held it at 3200 K for 4.5 ps, cooled it to 1400 K in 9 ps and then to 100 K, and relaxed it. r²SCAN at 500 eV (PAW, Γ point, dipole correction) then relaxed it for up to 12 steps, towards 0.12 eV/Å. Atoms tagged 0 stayed where the potentials put them, and those tagged 2 moved as one body. The undoped stacks' and crystalline oxides' values were calculated beforehand in the DFT code, with the same PAW files. A threshold shift is the vacuum step of a blank, which is the same stack with a layer of HfO₂, less this stack's.", "check_against_measurements": "This method missed its check: for six elements, differences between mean shifts were 0.32 V off, where 0.25 was allowed and predicting no change gives 0.44. That supports a large change's direction, and not its size. The other quantities are unchecked. No measured shift was compared for In. No measured shift was compared for Po.", "limits": "There is no silicon channel, gate metal or fixed charge, and the layer was put at the interface by hand. The potentials have no explicit long-range electrostatics. PET-MAD's energies favour large dipoles more than r²SCAN's do, so it probably exaggerates differences between layers. The slab's free faces can set its gap. The melt's height is fixed by an assumed volume for each oxide, which the added thickness mostly repeats.", "note": "This is one small glass. Its step scatters from glass to glass by 0.6 to 1.2 V, depending on the layer, so only the mean of many is a prediction. A state's shares are as the DFT code divides it among the atoms, and another division would give other shares.", "zero_of_the_shifts": "The blank only adds HfO₂ to HfO₂, which should shift nothing, yet its vacuum step lies 0.26 ± 0.05 V from that of the stack with no layer, for an unknown cause. So the zero of these shifts is unsure by about that much, and those from the blank were mostly more negative than the measured ones.", "threshold_shift_of_all_cells_V": {"mean": -0.716, "standard_error": 0.068, "cells": 125, "mean_from_the_stack_with_no_layer": -0.455}, "r2SCAN": {"vacuum_step_hafnia_less_silica_eV": 0.649, "slab_gap_eV": 2.542, "highest_filled_state_shares": {"O": 0.95, "Si": 0.0, "Hf": 0.04, "Po": 0.0, "In": 0.0}, "lowest_empty_state_shares": {"O": 0.52, "Si": 0.04, "Hf": 0.01, "Po": 0.41, "In": 0.02}, "threshold_shift_V": -2.142, "largest_force_left_eV_per_angstrom": 0.544, "dopants": {"In": {"effective_coordination_number": 4.68, "oxygen_bond_angstrom": 2.088, "share_of_its_oxygens_on_Si": 0.4, "share_of_its_oxygens_on_Hf": 0.6}, "Po": {"effective_coordination_number": 3.8, "oxygen_bond_angstrom": 2.071, "share_of_its_oxygens_on_Si": 0.14, "share_of_its_oxygens_on_Hf": 0.82}}, "Si_O_Si_bridges": 44, "oxygens_on_one_Si": 8, "O_O_bonds": 0}, "HSE06_on_that_structure": {"vacuum_step_hafnia_less_silica_eV": 0.673, "slab_gap_eV": 3.46}, "structure_from_the_learned_potentials": {"cell_angstrom": [10.5, 10.5, 30.0], "elements": "O Si Si O O Si Si O O Si O O Si O O O O O Si O O O O O O O O O Si O O Si O O O Si Si O O O Si O O O Si O O Si O O Si Si Si O Si O O O O Si O O Si Si Si O Si Si O O O O Hf Hf O Hf Hf O O O Hf Hf O O O O O O O O O O Hf O O O Hf Hf Hf O O O O O O Hf O Hf O O O O O O O O O Hf Hf Hf O O O Hf O O O Hf O O Hf Hf Hf O O Hf O O Hf O O Hf O Hf Po In O O Po O O O O Po O Po O O O In O O O Po O O Po", "tags": "10001011111010010011000010101010111011110000100001011100011010100010011012111211221212221212222112122111222112121122222121111112121121222211112211111111111111111111111", "positions_angstrom": [[10.216, 0.166, 10.078], [2.773, 7.508, 6.319], [5.548, 6.995, 7.123], [3.584, 1.217, 8.064], [2.338, 1.94, 10.233], [3.217, 6.475, 8.829], [10.455, 5.138, 10.84], [3.311, 3.305, 12.697], [3.837, 10.311, 10.402], [4.317, 10.094, 11.949], [8.323, 2.533, 9.382], [2.497, 7.604, 7.918], [3.083, 0.344, 14.663], [8.548, 8.969, 6.161], [0.393, 4.509, 6.897], [10.3, 8.971, 12.69], [6.854, 7.806, 7.635], [10.115, 5.268, 9.26], [3.676, 1.246, 9.662], [4.478, 8.446, 12.098], [9.142, 8.653, 8.731], [6.147, 5.694, 6.361], [2.276, 0.732, 5.931], [8.913, 0.657, 7.698], [1.464, 4.554, 11.199], [10.33, 0.14, 5.554], [9.815, 1.618, 17.276], [8.212, 4.478, 7.605], [9.052, 9.376, 13.615], [4.796, 1.503, 5.781], [9.304, 4.067, 11.35], [2.027, 4.667, 6.851], [3.028, 6.963, 10.329], [7.959, 9.808, 12.489], [4.986, 2.136, 10.045], [0.05, 9.358, 9.151], [5.323, 3.695, 9.796], [3.315, 0.234, 13.021], [5.729, 0.347, 12.131], [1.977, 7.861, 12.497], [6.69, 4.342, 7.062], [7.545, 0.778, 5.437], [4.416, 7.71, 6.167], [2.776, 3.269, 6.441], [7.246, 0.434, 11.598], [5.593, 3.934, 8.204], [2.401, 5.958, 5.883], [9.656, 5.201, 7.713], [9.346, 6.672, 7.102], [7.958, 1.896, 11.812], [8.824, 0.057, 6.166], [3.076, 4.505, 11.704], [0.555, 7.963, 11.727], [0.807, 8.395, 10.193], [1.202, 10.078, 6.259], [2.55, 5.073, 8.339], [4.798, 6.534, 8.483], [10.325, 6.515, 11.648], [4.061, 4.509, 10.388], [6.364, 1.635, 6.194], [6.654, 4.057, 10.678], [6.475, 1.238, 7.777], [8.014, 3.202, 10.836], [3.366, 1.736, 6.548], [7.773, 1.135, 8.76], [0.888, 9.844, 7.849], [3.342, 7.314, 11.858], [8.456, 7.984, 7.427], [6.737, 3.186, 5.95], [8.739, 9.857, 18.787], [7.335, 0.168, 9.992], [1.851, 8.677, 5.665], [4.665, 3.79, 20.119], [4.6, 2.167, 24.137], [9.51, 3.053, 14.778], [6.458, 0.672, 19.355], [0.962, 4.154, 20.125], [2.849, 1.019, 24.561], [0.815, 2.23, 19.926], [3.509, 1.823, 15.24], [2.847, 10.084, 23.033], [6.352, 10.083, 23.032], [2.803, 9.667, 20.972], [4.6, 3.42, 22.555], [3.595, 5.86, 12.53], [6.352, 8.71, 24.502], [9.85, 8.709, 24.513], [8.111, 8.672, 22.55], [9.36, 3.98, 18.744], [2.848, 6.271, 24.562], [6.625, 9.853, 20.734], [4.6, 0.695, 22.746], [9.847, 4.829, 23.038], [8.099, 5.948, 22.742], [6.351, 1.018, 24.56], [6.418, 3.61, 18.715], [8.057, 3.734, 20.268], [4.599, 7.418, 24.134], [7.938, 4.164, 14.386], [1.092, 8.672, 22.55], [8.102, 3.422, 22.553], [4.828, 3.874, 16.17], [9.747, 4.684, 21.0], [3.404, 2.662, 18.547], [1.099, 0.699, 22.744], [2.846, 4.831, 23.04], [4.598, 5.945, 22.747], [9.988, 0.958, 19.109], [4.141, 5.065, 18.446], [6.351, 3.46, 24.508], [2.844, 4.44, 20.836], [8.102, 0.698, 22.741], [7.826, 4.067, 16.428], [2.067, 7.052, 19.866], [1.099, 3.42, 22.558], [2.846, 8.711, 24.501], [6.35, 6.27, 24.56], [8.102, 2.165, 24.135], [6.35, 4.832, 23.037], [2.886, 3.6, 16.914], [4.601, 8.67, 22.55], [4.065, 7.679, 17.562], [4.444, 10.492, 18.504], [4.913, 9.239, 16.9], [6.615, 2.956, 13.75], [8.155, 1.754, 19.884], [7.514, 7.652, 18.631], [8.101, 7.418, 24.133], [1.423, 4.646, 18.186], [9.845, 3.458, 24.511], [8.351, 8.568, 20.385], [2.626, 6.488, 18.127], [1.096, 7.419, 24.134], [1.231, 10.204, 18.963], [9.846, 6.266, 24.562], [9.85, 10.08, 23.035], [9.85, 1.014, 24.562], [1.097, 5.946, 22.746], [1.044, 8.621, 20.465], [8.568, 7.973, 14.333], [1.64, 10.441, 15.184], [9.916, 3.698, 16.866], [2.85, 3.46, 24.513], [1.099, 2.165, 24.14], [0.47, 1.8, 11.089], [0.153, 1.326, 15.078], [1.098, 7.539, 17.124], [7.92, 5.707, 13.037], [8.154, 8.772, 17.045], [9.195, 10.363, 14.841], [9.864, 9.998, 20.918], [0.635, 1.138, 12.881], [10.002, 5.529, 15.832], [2.945, 0.812, 19.69], [4.148, 9.753, 15.218], [6.736, 7.16, 13.833], [1.218, 2.941, 16.155], [9.915, 7.446, 20.342], [5.192, 1.851, 20.296], [4.706, 3.083, 14.166], [6.348, 4.695, 20.914], [6.418, 8.154, 15.925], [2.564, 5.556, 15.997], [1.01, 6.71, 15.331], [6.68, 10.224, 17.428], [6.357, 5.588, 15.005], [6.129, 5.065, 17.26]]}, "structure_after_r2SCAN": {"cell_angstrom": [10.5, 10.5, 30.0], "elements": "O Si Si O O Si Si O O Si O O Si O O O O O Si O O O O O O O O O Si O O Si O O O Si Si O O O Si O O O Si O O Si O O Si Si Si O Si O O O O Si O O Si Si Si O Si Si O O O O Hf Hf O Hf Hf O O O Hf Hf O O O O O O O O O O Hf O O O Hf Hf Hf O O O O O O Hf O Hf O O O O O O O O O Hf Hf Hf O O O Hf O O O Hf O O Hf Hf Hf O O Hf O O Hf O O Hf O Hf Po In O O Po O O O O Po O Po O O O In O O O Po O O Po", "tags": "10001011111010010011000010101010111011110000100001011100011010100010011012111211221212221212222112122111222112121122222121111112121121222211112211111111111111111111111", "positions_angstrom": [[10.246, 0.161, 10.081], [2.773, 7.508, 6.319], [5.548, 6.995, 7.123], [3.584, 1.217, 8.064], [2.314, 1.921, 10.253], [3.217, 6.475, 8.829], [10.474, 5.071, 10.822], [3.228, 3.213, 12.732], [3.74, 10.256, 10.363], [4.253, 9.978, 11.895], [8.327, 2.514, 9.394], [2.497, 7.604, 7.918], [2.854, -0.18, 14.633], [8.548, 8.969, 6.161], [0.393, 4.509, 6.897], [10.123, 8.838, 12.617], [6.854, 7.806, 7.635], [10.115, 5.268, 9.26], [3.642, 1.222, 9.668], [4.447, 8.341, 12.029], [9.142, 8.653, 8.731], [6.147, 5.694, 6.361], [2.276, 0.732, 5.931], [8.913, 0.657, 7.698], [1.471, 4.502, 11.206], [10.33, 0.14, 5.554], [9.406, 0.834, 17.211], [8.212, 4.478, 7.605], [8.745, 8.916, 13.478], [4.796, 1.503, 5.781], [9.371, 3.957, 11.293], [2.027, 4.667, 6.851], [2.98, 6.882, 10.335], [7.806, 9.72, 12.418], [4.976, 2.094, 10.03], [0.05, 9.358, 9.151], [5.32, 3.652, 9.793], [3.24, 0.007, 13.017], [5.614, 0.304, 12.018], [1.906, 7.793, 12.484], [6.69, 4.342, 7.062], [7.545, 0.778, 5.437], [4.416, 7.71, 6.167], [2.776, 3.269, 6.441], [7.158, 0.408, 11.595], [5.593, 3.934, 8.204], [2.401, 5.958, 5.883], [9.656, 5.201, 7.713], [9.346, 6.672, 7.102], [7.872, 1.889, 11.843], [8.824, 0.057, 6.166], [3.068, 4.419, 11.732], [0.489, 7.892, 11.706], [0.777, 8.347, 10.177], [1.202, 10.078, 6.259], [2.55, 5.073, 8.339], [4.798, 6.534, 8.483], [10.282, 6.43, 11.638], [4.065, 4.444, 10.426], [6.364, 1.635, 6.194], [6.658, 4.038, 10.65], [6.475, 1.238, 7.777], [8.01, 3.179, 10.851], [3.366, 1.736, 6.548], [7.773, 1.135, 8.76], [0.888, 9.844, 7.849], [3.276, 7.238, 11.868], [8.456, 7.984, 7.427], [6.737, 3.186, 5.95], [8.115, 9.369, 18.793], [7.336, 0.174, 9.985], [1.851, 8.677, 5.665], [4.186, 3.037, 20.186], [4.12, 1.598, 24.069], [9.189, 2.315, 14.899], [5.959, -0.072, 19.222], [0.544, 3.265, 20.179], [2.369, 0.45, 24.493], [0.635, 1.3, 19.986], [3.16, 1.293, 15.296], [2.367, 9.515, 22.966], [5.872, 9.514, 22.964], [2.25, 9.379, 20.854], [4.119, 2.851, 22.488], [3.549, 5.792, 12.548], [5.872, 8.141, 24.434], [9.37, 8.14, 24.446], [7.63, 8.103, 22.483], [9.222, 2.713, 18.93], [2.367, 5.702, 24.495], [6.114, 9.18, 20.658], [4.12, 0.126, 22.678], [9.367, 4.26, 22.97], [7.619, 5.379, 22.675], [5.87, 0.449, 24.492], [6.038, 2.938, 18.734], [7.593, 3.027, 20.344], [4.119, 6.848, 24.066], [7.586, 3.375, 14.578], [0.611, 8.102, 22.483], [7.622, 2.853, 22.486], [4.539, 3.134, 16.345], [9.309, 4.048, 20.892], [2.881, 2.093, 18.68], [0.618, 0.13, 22.677], [2.366, 4.262, 22.973], [4.118, 5.376, 22.68], [9.453, 0.418, 19.146], [3.781, 4.423, 18.499], [5.871, 2.89, 24.44], [2.379, 3.854, 20.79], [7.622, 0.129, 22.674], [7.558, 3.496, 16.624], [1.892, 6.744, 19.768], [0.618, 2.851, 22.49], [2.365, 8.142, 24.434], [5.869, 5.701, 24.493], [7.622, 1.596, 24.068], [5.869, 4.263, 22.97], [2.536, 2.944, 16.961], [4.12, 8.101, 22.483], [3.8, 6.788, 17.223], [4.21, 9.567, 18.293], [4.696, 8.418, 16.706], [6.288, 2.109, 13.978], [7.569, 1.08, 19.975], [7.059, 7.116, 18.492], [7.621, 6.848, 24.066], [1.002, 4.036, 18.231], [9.365, 2.888, 24.444], [7.865, 7.988, 20.358], [2.291, 5.853, 18.151], [0.616, 6.85, 24.067], [0.484, 9.402, 18.808], [9.366, 5.697, 24.495], [9.37, 9.51, 22.968], [9.369, 0.445, 24.495], [0.617, 5.377, 22.679], [0.545, 8.042, 20.395], [8.278, 7.384, 13.782], [1.414, 9.805, 15.046], [9.61, 2.965, 16.97], [2.369, 2.891, 24.445], [0.618, 1.596, 24.072], [0.492, 1.698, 11.212], [-0.149, 0.601, 15.171], [0.822, 6.841, 17.003], [7.741, 4.864, 13.2], [7.897, 8.265, 17.019], [8.898, 9.642, 14.887], [9.343, 9.411, 20.869], [0.632, 0.985, 12.968], [9.69, 4.8, 15.86], [2.396, -0.022, 19.19], [3.917, 9.192, 15.119], [6.488, 6.368, 13.796], [0.877, 2.176, 16.294], [9.464, 6.887, 20.136], [4.601, 1.064, 20.135], [4.402, 2.6, 14.284], [5.885, 4.037, 20.872], [6.321, 7.422, 15.715], [2.248, 4.752, 15.897], [0.706, 5.906, 15.293], [6.382, 9.613, 17.123], [5.902, 4.824, 14.992], [5.719, 4.422, 17.357]]}, "run_times": ["melt and quench of 2 cells with the learned potential PET-MAD, 64 runs (167 atoms): 2,156 to 4,934 s each on 4 vCPUs (AMD EPYC, Intel Xeon).", "r²SCAN relaxation, 125 runs (167 atoms): 555 to 2,486 s each on 16 vCPUs (AMD EPYC, Intel Xeon).", "HSE06 single point, 4 runs (167 atoms): 668 to 1,699 s each on 16 vCPUs (AMD EPYC, Intel Xeon)."]}